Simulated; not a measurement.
{"subject": "Diffusion of one Zr adatom on Co(10-10)", "series": ["Adatoms on Co(10-10), in which the adatom changes", "Zr adatoms on metals' hcp (10-10) faces, in which the substrate's metal changes"], "substrate": "The cell has Co₆₄ and one adatom, in 10.06 × 8.18 Å at 90°, and is 23.1 Å high. It was cut from the hcp crystal (a = 2.516 Å in RPBE, and r²SCAN+rVV10's c/a of 1.626), with close-packed rows along x, and its lowest 24 atoms are held. In RPBE the slab's moments of over 0.3 μB are all parallel. The clean slab was relaxed in each semilocal method, also from one random shake, which found nothing lower by over 0.02 eV. No other reconstruction was tried, whatever the real face does.", "method": {"RPBE": "Plane-wave PAW in the DFT code, with a cutoff of 420 eV (the middle of a smooth one), 3 × 4 k-points shifted off Γ, Gaussian smearing of 0.15 eV extrapolated to zero, and a dipole correction. Spin is collinear, with a free moment. Each site and saddle is converged to 0.03 eV/Å on DFT's own forces, and each saddle's DFT curvature along its path is negative or nearly zero, unless a doubt says otherwise. Forces had an SCF tolerance of 1e-6 eV an atom, which is looser than the default. Each energy had the default, and the program's search for lower electronic states. In a magnetic slab that search keeps the order of the slab's moments.", "r²SCAN+rVV10": "Converged in the same way at its own lattice constant (-2.1%), with a cutoff of 510 eV. RPBE's points didn't give its barriers, so it had a search of its own, from those paths.", "search": "The learned potential PET-OMat-S v1.0.0, corrected to this case's 47 RPBE points, proposed the structures. From 8 unlike places it found 3 sites and traced 4 paths between sites, and 5 exchanges with one surface atom, of which DFT followed the lowest if it came within about 0.6 eV of the hops. Every energy here is DFT's, but which sites a saddle joins, and the stability of each point in other directions, rest on that corrected potential.", "left_out": "The energies have no zero-point or thermal part, and no spin–orbit coupling. The cell is neutral, and the surface has no defects but those named."}, "known_errors": ["Against 87 measured barriers on flat faces, mostly of metals, r²SCAN+rVV10's median error is 26% (0.08 eV), more often too high than too low, which misses our mark of 20%. Between cases that share an adatom or a substrate and differ by over 0.1 eV, it has the right order in 169 of 186 pairs, with a mean error of 47% of the mean difference. The measurements have errors too, and those of different laboratories sometimes differ severalfold. On the 67 that all three have, the median errors are 25% in r²SCAN+rVV10, 26% in PBEsol and 19% in RPBE.", "Against 26 measured adsorption energies of metal atoms, nearly all on metals, r²SCAN+rVV10's median error is 26% (0.53 eV; always guessing the measured median gives 15%), and it binds too strongly in 21. That misses our mark of 10%.", "A harder search from other starts, begun on another potential, was made for 24 random cases of this sort. It changed none of 31 barriers by over 0.03 eV, and 2 more had a value in only one of the searches. Rearranged structures are only met by chance, and it met one over 0.1 eV below the usual search's lowest in 1 of those cases. In one its lowest site was 1.6 eV (20%) higher.", "In 15 random cases on flat metals, two more layers with a finer k-mesh and more vacuum changed barriers by a mean of 0.01 eV (2% of their mean size) and at most 0.03 eV, and adsorption energies by a mean of 0.04 eV (1% or less of their mean size) and at most 0.14 eV. In 1 case the larger cell gave no barrier. In one more the two cells' lowest sites were unlike structures, 2.8 eV apart.", "In 11 random cases on flat metals, a wider cell changed barriers by a mean of 0.01 eV (3% of their mean size) and at most 0.07 eV, and adsorption energies by a mean of 0.04 eV (1% of their mean size) and at most 0.11 eV. In one more the two cells' lowest sites were unlike structures, 1.1 eV apart."], "meanings": "An adsorption energy is from the clean slab and the free atom, and is negative where the atom binds. A barrier for hopping is the highest saddle on the lowest route that was found from the adatom's lowest site to a copy of it, less that site's energy. A structure counts as rearranged, and not as a site, if an atom of the slab has left its place, or if the adatom lies over 2 Å below where it would touch the slab from above (by covalent radii). In an exchange the adatom takes a surface atom's place, and that atom becomes the adatom. Its barrier also counts from the lowest site.", "energies_eV": {"barrier for hopping, in the easiest direction": {"RPBE": 0.066, "r²SCAN+rVV10": 0.077}, "barrier for hopping, in any other direction": {"RPBE": 1.044, "r²SCAN+rVV10": 1.208}, "barrier for exchange with a surface atom": {"RPBE": 1.146, "r²SCAN+rVV10": 1.136}, "adsorption energy": {"RPBE": -6.047, "r²SCAN+rVV10": -6.326}}, "rates_per_second": {"about": "At 25, 100, 250 and 400 °C, for crossing one copy of that saddle from the site that its barrier counts from, by transition-state theory with no tunnelling or recrossing. Every method takes RPBE's prefactors, which treat the adatom alone, on a held slab, as a quantum harmonic oscillator. The prefactors haven't been checked against measurements, and an error of 0.1 eV in a barrier changes a rate 49-fold at 25 °C and 5.6-fold at 400 °C.", "hopping, in the easiest direction": {"prefactor": "1.9e12, 1.9e12, 1.9e12, 1.9e12 (from vibrations of 1.8, 1.8 and 5.8 THz at the site, and 1.8 and 5.9 THz across the saddle)", "RPBE": "1.4e11, 2.4e11, 4.3e11, 6.0e11", "r²SCAN+rVV10": "9.3e10, 1.7e11, 3.4e11, 4.9e11"}, "hopping, in any other direction": {"prefactor": "1.5e12, 1.5e12, 1.5e12, 1.5e12 (from vibrations of 1.8, 1.8 and 5.8 THz at the site, and 2.1 and 6.0 THz across the saddle)", "RPBE": "3.5e-6, 1.2e-2, 1.3e2, 2.3e4", "r²SCAN+rVV10": "5.8e-9, 7.4e-5, 3.5e0, 1.4e3"}, "exchange with a surface atom": {"prefactor": "1.9e12, 1.9e12, 1.9e12, 1.9e12 (assumed to be that for hopping in the easiest direction, so these rates may be tenfold off or more)", "RPBE": "7.9e-8, 6.2e-4, 1.7e1, 4.9e3", "r²SCAN+rVV10": "1.2e-7, 8.4e-4, 2.1e1, 5.8e3"}}, "routes_in_RPBE": {"barrier for hopping, in the easiest direction": "The route runs along the close-packed rows. On the corrected potential the route has 2 moves, of 1.2 and 1.4 Å, and advances by (2.5, 0.0) Å.", "barrier for hopping, in any other direction": "The route runs across the close-packed rows. On the corrected potential the route has 3 moves, of 1.2, 2.0 and 2.3 Å, and advances by (0.0, -4.1) Å.", "barrier for exchange with a surface atom": "On the corrected potential the Co atom that is pushed out ends 4.6 Å from where the adatom was, across the close-packed rows."}, "sites_and_saddles_in_RPBE": {"lowest site": {"place": "a long bridge, in the trough", "nearest_neighbours_A": "1 Co at 2.44, 1 Co at 2.45, 2 Co at 2.53", "height_over_the_clean_slab's_outermost_atom_A": 1.42, "most_displaced_atom_of_the_slab": "Co, by 0.06 Å", "adatom's_Bader_charge_e": 1.07, "adatom's_Hirshfeld_moment_muB_along_the_top_layer's": -0.76, "change_in_the_work_function_eV": -1.0, "atoms_around_the_adatom_A": "Zr 0.00 0.00 0.00; Co -1.31 0.00 -2.06; Co 1.32 0.00 -2.06; Co 0.00 -2.08 -1.43; Co 0.00 2.08 -1.44; Co -2.49 -2.03 -1.39; Co -2.49 2.03 -1.39; Co 2.50 -2.03 -1.39; Co 2.50 2.03 -1.39"}, "saddle of the hop in the easiest direction": {"energy_over_the_lowest_site_eV": 0.066, "place": "0.6 Å from a hollow of the trough", "nearest_neighbours_A": "1 Co at 2.29, 2 Co at 2.58", "height_over_the_clean_slab's_outermost_atom_A": 1.44, "most_displaced_atom_of_the_slab": "Co, by 0.15 Å", "adatom's_Bader_charge_e": 1.07, "adatom's_Hirshfeld_moment_muB_along_the_top_layer's": -0.79, "change_in_the_work_function_eV": -0.96, "adatom's_rough_share_of_the_motion_along_the_path": 0.93, "atoms_around_the_adatom_A": "Zr 0.00 0.00 0.00; Co -0.61 -0.01 -2.21; Co 0.68 2.04 -1.42; Co 0.68 -2.05 -1.41; Co 1.96 -0.01 -2.03; Co -1.81 2.02 -1.39; Co -1.81 -2.03 -1.39; Co -3.08 0.00 -2.03; Co 3.18 2.03 -1.42; Co 3.18 -2.04 -1.42; Co -0.58 2.06 -3.54; Co -0.58 -2.07 -3.54"}, "saddle of the hop in another direction": {"energy_over_the_lowest_site_eV": 1.044, "place": "a short bridge, on a row", "nearest_neighbours_A": "2 Co at 2.23", "height_over_the_clean_slab's_outermost_atom_A": 1.73, "most_displaced_atom_of_the_slab": "Co, by 0.09 Å", "adatom's_Bader_charge_e": 0.97, "adatom's_Hirshfeld_moment_muB_along_the_top_layer's": -0.78, "change_in_the_work_function_eV": -1.21, "adatom's_rough_share_of_the_motion_along_the_path": 0.93, "atoms_around_the_adatom_A": "Zr 0.00 0.00 0.00; Co -1.32 0.00 -1.80; Co 1.32 0.00 -1.80; Co 0.00 2.05 -2.28; Co 0.00 -2.05 -2.28; Co 0.00 0.00 -3.86; Co -2.53 2.05 -2.35; Co 2.53 2.05 -2.35; Co -2.53 -2.06 -2.35; Co 2.53 -2.06 -2.35; Co -3.76 0.00 -1.76; Co 3.76 0.00 -1.76"}, "saddle of the exchange": {"energy_over_the_lowest_site_eV": 1.146, "nearest_neighbours_A": "2 Co at 2.42, 1 Co at 2.45, 2 Co at 2.88", "height_over_the_clean_slab's_outermost_atom_A": 1.12, "most_displaced_atom_of_the_slab": "Co, by 1.62 Å, with its neighbours 2 Co at 2.29, 1 Zr at 2.45 Å", "adatom's_Bader_charge_e": 1.13, "adatom's_Hirshfeld_moment_muB_along_the_top_layer's": -0.68, "change_in_the_work_function_eV": -0.78, "adatom's_rough_share_of_the_motion_along_the_path": 0.37, "atoms_around_the_adatom_A": "Zr 0.00 0.00 0.00; Co 1.33 0.96 -1.78; Co -1.34 0.96 -1.78; Co 0.00 -2.45 -0.12; Co 2.40 -1.21 -1.04; Co -2.40 -1.21 -1.04; Co 0.00 2.93 -1.09; Co 1.24 -1.16 -3.14; Co -1.24 -1.16 -3.14; Co 1.33 -3.29 -1.78; Co -1.33 -3.29 -1.78; Co 2.51 2.92 -1.09; Co -2.51 2.92 -1.09; Co 0.00 0.86 -3.92"}, "end of the exchange": {"nearest_neighbours_A": "2 Co at 2.56, 2 Co at 2.66, 1 Co at 2.79, 1 Co at 2.86, 1 Co at 2.87, 2 Co at 2.90", "height_over_the_clean_slab's_outermost_atom_A": 0.56, "most_displaced_atom_of_the_slab": "Co, by 2.77 Å, with its neighbours 1 Co at 2.27, 1 Co at 2.30, 1 Co at 2.34, 1 Zr at 2.79 Å", "place": "in the place of the atom that it pushed out", "adatom's_Bader_charge_e": 1.25, "adatom's_Hirshfeld_moment_muB_along_the_top_layer's": -0.6, "change_in_the_work_function_eV": -0.61, "atoms_around_the_adatom_A": "Zr 0.00 0.00 0.00; Co 1.34 1.80 -1.22; Co -1.34 1.81 -1.22; Co 2.58 -0.26 -0.57; Co -2.58 -0.26 -0.57; Co -0.06 -2.69 0.75; Co 1.30 -2.29 -1.11; Co -1.32 -2.29 -1.14; Co 1.24 -0.27 -2.61; Co -1.24 -0.26 -2.61; Co 0.00 3.66 -0.59; Co 0.00 1.79 -3.34; Co 0.00 -2.29 -3.35"}, "other site 1": {"energy_over_the_lowest_site_eV": 0.036, "place": "a hollow of the trough", "nearest_neighbours_A": "1 Co at 2.26", "height_over_the_clean_slab's_outermost_atom_A": 1.44, "most_displaced_atom_of_the_slab": "Co, by 0.20 Å", "adatom's_Bader_charge_e": 1.08, "adatom's_Hirshfeld_moment_muB_along_the_top_layer's": -0.86, "change_in_the_work_function_eV": -0.93, "atoms_around_the_adatom_A": "Zr 0.00 0.00 0.00; Co 0.00 -0.01 -2.26; Co -1.24 2.02 -1.39; Co 1.25 2.02 -1.39; Co -1.24 -2.03 -1.39; Co 1.25 -2.03 -1.39; Co -2.49 -0.01 -2.00; Co 2.50 -0.01 -2.00; Co 0.00 2.06 -3.53; Co 0.00 -2.08 -3.53"}}, "in_the_other_searches": {"r²SCAN+rVV10": {"lowest site": {"place": "a hollow of the trough", "nearest_neighbours_A": "1 Co at 2.28, 4 Co at 2.72", "size_of_the_adatom's_moment_muB": 1.17}, "saddle of the easiest hop": {"place": "0.5 Å from a long bridge, in the trough", "nearest_neighbours_A": "1 Co at 2.33, 2 Co at 2.54, 1 Co at 2.68", "size_of_the_adatom's_moment_muB": 1.03}}}, "clean_surface": {"work_function_eV": {"RPBE": 4.54, "r²SCAN+rVV10": 4.82}, "top_layer's_d_band_centre_from_the_Fermi_level_eV": {"RPBE": {"Co": -1.37}}, "largest_Hirshfeld_moment_of_an_atom_muB": {"RPBE": 1.88, "r²SCAN+rVV10": 1.96}}, "free_atom": {"moment_muB": {"RPBE": 2.0, "r²SCAN+rVV10": 4.0}, "note": "Each is that method's lowest state, while the real atom has 2 unpaired electrons (by ASE's table)."}, "run_times": ["r²SCAN+rVV10 relaxation of a bulk metal in the DFT code (2 atoms): 14 s on 8 vCPUs (AMD EPYC).", "r²SCAN+rVV10 relaxation of a clean slab (64 atoms): 392 s on 16 vCPUs (AMD EPYC).", "RPBE relaxation of a bulk metal in the DFT code (2 atoms): 13 s on 8 vCPUs (AMD EPYC).", "RPBE relaxation of a clean slab, 2 runs (64 atoms): 38 to 169 s each on 16 vCPUs (AMD EPYC).", "search for sites and paths on the learned potential PET-OMat-S v1.0.0 (65 atoms): 299 s on 8 vCPUs (AMD EPYC).", "RPBE single points that steer the search in the DFT code, 5 runs (65 atoms): 14 to 27 s each on one H100.", "search for sites and paths on the learned potential PET-OMat-S v1.0.0, corrected to the DFT points so far, 7 runs (65 atoms): 216 to 418 s each on 8 vCPUs (AMD EPYC, Intel Xeon).", "RPBE points that settle a minimum, and its search for lower states, in the DFT code, 4 runs (65 atoms): 34 to 71 s each on one H100.", "RPBE points that settle a saddle, and its search for lower states, in the DFT code, 3 runs (65 atoms): 53 to 104 s each on one H100.", "RPBE single point of a clean slab, with the search for lower states, in the DFT code (64 atoms): 175 s on 16 vCPUs (AMD EPYC).", "RPBE states of a free atom in the DFT code (1 atoms): 22 s on 8 vCPUs (AMD EPYC).", "RPBE single points for the adatom's vibrations in the DFT code, 3 runs (65 atoms): 27 to 41 s each on one H100.", "r²SCAN+rVV10 single point of a clean slab, with the search for lower states, in the DFT code (64 atoms): 408 s on 16 vCPUs (AMD EPYC).", "r²SCAN+rVV10 states of a free atom in the DFT code (1 atoms): 112 s on 8 vCPUs (AMD EPYC).", "r²SCAN+rVV10 points that settle a minimum, and its search for lower states, in the DFT code, 3 runs (65 atoms): 55 to 167 s each on one H100.", "r²SCAN+rVV10 points that settle a saddle, and its search for lower states, in the DFT code, 3 runs (65 atoms): 126 to 155 s each on one H100.", "r²SCAN+rVV10 single points that steer the search in the DFT code (65 atoms): 33 s on one H100."]}